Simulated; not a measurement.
{"material": "amorphous Nb₃₂Ba₉Te₅₉ oxide", "family": "optical oxide films and glasses", "design": {"base": "Te", "second": "Nb", "second_percent": 32, "third": "Ba", "third_percent": 9, "fourth": null, "fourth_percent": 0}, "nominal_atomic_percent": {"Ba": 2.93, "Nb": 10.42, "O": 67.43, "Te": 19.22}, "method": "One cell of this glass, which learned potentials quenched from the melt and DFT then relaxed. One cell's values scatter about the glass's. Springs kept the hot anions from pairing. So fast a quench leaves more disorder than a real glass has, and the composition may really crystallise or unmix. VASP then calculated the cells in r²SCAN+rVV10 at one k-point, without spin. A cell counts as relaxed if no force is over 0.15 eV/Å. A learned potential proposes how the ions follow a strain or a field, and directions in which it slides are pinned. That can leave one cell's modulus a fifth too high. The moduli are Voigt's averages, an upper bound. Neighbours are counted within 1.32 times the cation's usual distance to its three nearest anions, and their means are over the cations. The mean bond length averages each kind of bond's median. The formation energy is from the elements' crystals and molecules, whose runs had their own cutoff and k-meshes, with no correction. The electrons' responses are plain r²SCAN's. The spectrum is of independent electrons on a finer mesh, with the empty bands raised by HSE06's shift. Tauc's line is fitted where α is 30,000 to 200,000 per cm, and no gap is given where it ends well below the cells' lowest transitions. The index is at 633 nm, from ε∞ in a finite field, with that spectrum's dispersion.", "check_against_measurements": {"summary": "Against measurements on dense films and bulk glasses of oxides and oxynitrides, this method's mean error, and its root-mean-square error in a change, were: density 1% low and 5% (45 cases); Young's modulus 18% low and 21% (29 cases); index 1% high and 3% (34 cases); dielectric constant κ 3% low and 37% (76 cases); Tauc gap 13% low and 23% (31 cases, and 1 with no value). Over amorphous materials of all sorts, they were 1% high and 2% for 50 bond lengths, and 1% high and 13% for 53 coordination numbers. No formation energy or thermal conductivity was compared.", "properties": {"density": {"bar": "met", "least_change_taken_as_resolved": "12%"}, "Young's modulus": {"bar": "missed, with an error in a change of 21% (23% among films), against a bar of 11% and 64% for predicting no change", "least_change_taken_as_resolved": "26%"}, "refractive index": {"bar": "missed, with an error in a change of 4.1% among films, against a bar of 3.5% and 19% for predicting no change", "least_change_taken_as_resolved": "7%"}, "dielectric constant κ": {"bar": "missed, with an error in a change of 37% (45% among films), against a bar of 15% and 90% for predicting no change", "least_change_taken_as_resolved": "57%"}, "Tauc gap": {"bar": "missed, with an error in a change of 23%, against a bar of 9% and 39% for predicting no change", "least_change_taken_as_resolved": "26%"}, "mean bond length": {"bar": "missed, with an error in a change of 2.7% among films, against a bar of 2% and 22% for predicting no change", "least_change_taken_as_resolved": "4%"}, "mean coordination number": {"bar": "missed, with an error in a change of 13% (15% among films), against a bar of 10% and 69% for predicting no change", "least_change_taken_as_resolved": "17%"}}}, "atoms_in_the_cell": {"Ba": 3, "Nb": 10, "O": 66, "Te": 19}, "density_g_per_cm3": 4.872, "youngs_modulus_gpa": 43.918, "mean_coordination": 4.938, "mean_bond_length_angstrom": 2.102, "formation_energy_ev_per_atom": -1.858, "static_dielectric_constant": 18.202, "refractive_index": 2.067, "tauc_gap_ev": 3.72, "bulk_modulus_gpa": 28.374, "shear_modulus_gpa": 17.68, "electronic_dielectric_constant": 4.039, "hse06_gap_between_levels_at_gamma_ev": 3.879, "failures": [], "structure_from_the_learned_potential": {"cubic_cell_side_angstrom": 11.767, "positions_angstrom": {"Ba": [[5.061, 9.94, 4.809], [2.894, 10.118, 0.66], [11.476, 7.387, 1.951]], "Nb": [[7.255, 3.632, 3.956], [7.858, 11.595, 2.955], [10.097, 2.326, 2.692], [4.988, 4.51, 7.843], [5.993, 8.549, 1.698], [10.336, 10.066, 5.182], [6.419, 1.435, 6.07], [4.39, 1.31, 3.4], [3.227, 6.581, 11.734], [1.005, 0.227, 9.575]], "O": [[5.591, 10.045, 0.424], [4.229, 5.043, 6.142], [4.63, 5.045, 11.027], [9.793, 0.505, 2.864], [0.04, 1.907, 10.309], [4.756, 0.746, 5.296], [0.204, 9.345, 6.748], [6.913, 7.327, 3.007], [10.507, 11.391, 9.973], [9.512, 8.663, 6.117], [7.943, 11.614, 0.935], [10.027, 6.855, 0.024], [6.6, 4.761, 8.905], [9.66, 11.511, 6.32], [6.77, 0.404, 7.455], [2.183, 1.593, 4.405], [1.363, 3.935, 5.566], [2.844, 4.823, 1.013], [11.596, 2.046, 1.502], [3.736, 3.69, 8.859], [1.286, 10.132, 9.305], [1.559, 5.912, 10.443], [8.926, 6.104, 6.597], [5.792, 0.657, 2.487], [8.04, 1.047, 10.259], [7.96, 2.071, 2.704], [9.461, 3.2, 0.906], [9.514, 6.576, 3.966], [4.718, 6.494, 8.45], [11.33, 2.663, 4.104], [8.196, 6.972, 9.609], [2.298, 10.465, 5.059], [3.327, 11.508, 2.98], [0.092, 5.264, 3.559], [2.871, 8.133, 10.387], [4.845, 7.382, 0.432], [9.278, 4.047, 3.522], [3.218, 8.492, 6.798], [3.256, 2.481, 11.233], [11.706, 11.722, 5.11], [0.224, 0.331, 7.803], [11.121, 5.584, 8.557], [7.089, 5.332, 4.819], [9.581, 1.61, 8.14], [0.44, 8.798, 11.578], [2.264, 7.341, 1.249], [7.74, 4.765, 11.308], [7.484, 10.268, 10.186], [2.02, 5.607, 7.685], [6.92, 4.341, 2.079], [3.508, 2.512, 2.211], [5.973, 8.309, 6.64], [11.484, 6.666, 5.928], [7.892, 2.607, 5.451], [5.682, 2.967, 7.085], [5.584, 2.858, 4.132], [4.47, 8.757, 2.633], [6.877, 9.985, 2.757], [7.245, 0.17, 4.67], [7.541, 8.003, 0.388], [2.973, 0.037, 10.26], [0.028, 9.215, 4.101], [2.909, 4.858, 3.852], [0.705, 11.652, 11.635], [9.156, 10.123, 3.814], [2.12, 1.695, 8.657]], "Te": [[8.837, 11.707, 8.95], [4.243, 3.634, 0.675], [0.98, 4.765, 9.034], [3.772, 1.667, 9.543], [10.439, 5.051, 4.857], [10.269, 7.18, 7.345], [1.435, 3.557, 3.58], [6.633, 11.488, 11.329], [1.43, 8.752, 5.504], [10.8, 1.255, 6.667], [4.713, 8.333, 7.993], [1.006, 8.321, 9.904], [1.415, 11.713, 3.799], [6.584, 5.974, 10.38], [7.592, 3.202, 0.716], [8.998, 8.128, 10.962], [2.477, 5.555, 5.66], [10.892, 0.959, 11.684], [7.768, 7.11, 4.713]]}}, "structure_relaxed_by_dft": {"cubic_cell_side_angstrom": 11.8, "positions_angstrom": {"Ba": [[5.16, 10.056, 4.702], [2.912, 10.145, 0.622], [11.635, 7.396, 1.989]], "Nb": [[7.258, 3.672, 3.956], [7.894, 11.653, 2.947], [10.101, 2.366, 2.714], [4.977, 4.498, 7.882], [6.034, 8.603, 1.616], [10.378, 10.129, 5.195], [6.455, 1.454, 6.091], [4.394, 1.367, 3.414], [3.28, 6.603, 11.71], [0.997, 0.221, 9.619]], "O": [[5.638, 10.125, 0.378], [4.183, 4.916, 6.164], [4.741, 5.072, 11.073], [9.816, 0.528, 2.861], [0.075, 1.862, 10.438], [4.786, 0.809, 5.31], [0.139, 9.389, 6.758], [6.95, 7.371, 2.968], [10.591, 11.419, 10.005], [9.506, 8.739, 6.136], [7.932, 11.783, 0.928], [9.986, 6.809, 0.257], [6.624, 4.865, 8.86], [9.723, 11.614, 6.282], [6.811, 0.386, 7.442], [2.196, 1.608, 4.375], [1.328, 3.904, 5.576], [2.861, 4.825, 0.91], [11.636, 2.059, 1.531], [3.795, 3.645, 8.964], [1.303, 10.168, 9.406], [1.605, 5.958, 10.388], [8.968, 6.173, 6.59], [5.798, 0.691, 2.524], [8.118, 1.045, 10.251], [7.97, 2.114, 2.723], [9.494, 3.223, 0.917], [9.518, 6.617, 3.969], [4.579, 6.47, 8.455], [11.342, 2.639, 4.116], [8.352, 6.915, 9.712], [2.339, 10.486, 5.15], [3.361, 11.535, 3.044], [0.057, 5.265, 3.605], [2.912, 8.163, 10.375], [4.892, 7.451, 0.354], [9.306, 4.08, 3.563], [2.729, 8.481, 7.325], [3.409, 2.403, 11.296], [0.004, 11.781, 5.146], [0.261, 0.302, 7.819], [11.191, 5.684, 8.589], [7.093, 5.397, 4.803], [9.694, 1.591, 8.164], [0.42, 8.659, 11.501], [2.34, 7.36, 1.21], [7.725, 4.744, 11.305], [7.646, 10.305, 10.278], [2.012, 5.401, 7.702], [7.003, 4.379, 2.07], [3.526, 2.556, 2.195], [5.387, 8.198, 6.413], [11.49, 6.744, 5.939], [7.906, 2.636, 5.44], [5.728, 2.968, 7.142], [5.577, 2.932, 4.112], [4.511, 8.811, 2.565], [6.943, 10.033, 2.685], [7.269, 0.185, 4.658], [7.56, 8.042, 0.335], [2.951, 0.051, 10.306], [0.077, 9.291, 4.138], [2.867, 4.821, 3.883], [0.714, 11.629, 11.758], [9.2, 10.183, 3.818], [2.096, 1.726, 8.745]], "Te": [[8.96, 11.731, 8.988], [4.284, 3.65, 0.676], [0.923, 4.746, 9.092], [3.784, 1.64, 9.558], [10.433, 5.114, 4.897], [10.279, 7.279, 7.34], [1.393, 3.543, 3.606], [6.706, 11.543, 11.306], [1.433, 8.791, 5.596], [10.913, 1.269, 6.689], [4.493, 8.299, 8.02], [1.06, 8.311, 9.823], [1.472, 11.711, 3.842], [6.639, 5.998, 10.381], [7.631, 3.221, 0.718], [9.106, 8.064, 11.073], [2.458, 5.493, 5.703], [10.975, 0.924, 0.02], [7.764, 7.16, 4.657]]}}, "run_times": ["melt and quench on the learned potential PET-MAD-S 1.6 (with VASP's single points, to correct its pressure), 6 runs (98 to 103 atoms): 8,174 to 10,155 s each on 4 vCPUs (AMD EPYC).", "r²SCAN+rVV10 relaxation in VASP, 6 runs (98 to 103 atoms): 606 to 3,786 s each on 16 vCPUs (AMD EPYC).", "r²SCAN response to a field in VASP, 4 runs (98 atoms): 2,511 to 5,265 s each on 16 vCPUs (AMD EPYC).", "r²SCAN+rVV10 force constants in VASP, 4 runs (98 atoms): 573 to 844 s each on 16 vCPUs (Intel Xeon).", "r²SCAN+rVV10 elastic constants in VASP, 6 runs (98 to 103 atoms): 753 to 2,414 s each on 16 vCPUs (AMD EPYC).", "HSE06 levels in VASP, 4 runs (98 atoms): 251 to 504 s each on 16 vCPUs (AMD EPYC, Intel Xeon).", "r²SCAN optical spectrum in VASP, 4 runs (98 atoms): 707 to 1,975 s each on 16 vCPUs (AMD EPYC)."]}